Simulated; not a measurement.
{"formula": "Hf2MnAl3", "space_group": "P6_3/mmc", "property": "electric field gradients and quadrupole couplings", "method": {"name": "r²SCAN", "program": "dft", "known_error": "In our tests on 74 crystals, none a known magnet or with a U, 83 quadrupole couplings lay typically 10% from the measured ones, but small ones can be far off, and in four salts with nearly degenerate d orbitals Fe's Mössbauer splittings were mostly 1.6 to 3 times too large."}, "notes": ["The gradients are for atoms at rest. Vzz is the tensor's principal value of largest size. A coupling is the size of eQVzz/h, for the isotope's tabulated quadrupole moment Q (Stone, IAEA, INDC(NDS)-0833, 2021).", "Spin–orbit coupling is left out, which can move the gradients at and beside Hf. In our tests it moved some heavy elements' by next to nothing, and Bi's in Bi₂Se₃ by over half.", "The gradients are those of the magnetic state, whose order, uneven filling of the orbitals or slight distortion can give a site a gradient or an asymmetry that the structure's symmetry forbids. Where it makes a site's atoms differ, the largest is given. An NQR line leaves out the hyperfine field of that order, which would split it.", "The remaining notes are on the crystal's structure and ground state.", "r²SCAN can give a metal moments that are too large, or that the real one lacks, and can choose the wrong order."], "caution": "Some of these results are doubtful; see the notes after them.", "structure": {"cell": {"a": 5.259, "c": 8.486}, "sites": [["Hf", "4f", "1/3", "2/3", 0.0594], ["Mn", "2a", 0, 0, 0], ["Al", "6h", 0.8316, 0.6632, 0.25]], "relaxed_in": "r²SCAN", "starting_structure": "a calculated one from the Open Quantum Materials Database"}, "values": {"sites": {"Hf": {"Vzz_1e21_V_per_m2": -2.06, "asymmetry": 0.95, "isotope": "177Hf", "quadrupole_coupling_size_MHz": 168, "highest_NQR_line_MHz": 32.5}, "Mn": {"Vzz_1e21_V_per_m2": 0.9, "asymmetry": 0.97, "isotope": "55Mn", "quadrupole_coupling_size_MHz": 7.14, "highest_NQR_line_MHz": 1.9}, "Al": {"Vzz_1e21_V_per_m2": -1.34, "asymmetry": 0.04, "Vzz_axis": "along c", "isotope": "27Al", "quadrupole_coupling_size_MHz": 4.75, "highest_NQR_line_MHz": 1.42}}}, "ground_state": {"method": "r²SCAN", "program": "dft", "energy_above_hull_meV_per_atom": 0, "magnetic_order": "antiferromagnetic"}, "notes_on_the_results": {"notes": ["By Löwdin's projections, Al's p orbital along the axis of Vzz holds 0.98 electrons, and the two across it 0.78 each on average. These counts move charge from anions to cations, so they compare only between sites with like neighbours, and to about 0.03 electron. In our tests an imbalance of under 0.2 electron followed the gradient poorly.", "At Hf and Mn, a coarser mesh of k-points may change the gradient by up to a quarter, or by 0.04 × 10²¹ V/m² where it is small.", "Where the asymmetry is near 1, Vzz's sign and axis say little.", "The remaining notes are on the crystal's structure and ground state.", "A non-collinear magnetic order, of which none was calculated, is likely to be lower.", "In its magnetic order, a distortion shifts atoms by up to 0.02 Å, which is averaged out in the structure that is given."]}, "run_times": {"this_property": ["r²SCAN single point with electric field gradients, 2 runs (24 atoms, spin-polarised): 42 s (224 k-points) and 61 s (450 k-points) on 16 vCPUs (AMD EPYC).", "r²SCAN single point (24 atoms, 224 k-points, spin-polarised): 55 s on 16 vCPUs (AMD EPYC).", "Together these used 42 vCPU-minutes."]}}